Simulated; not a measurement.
{"material": "amorphous SiO₂/largely crystalline HfO₂ with an oxide layer of 75% Sn and 25% Ce", "family": "dipole layers between amorphous silica and largely crystalline hafnia", "design": {"dopant": "Sn", "codopant": "Ce", "share": 25}, "added_cations_1e14_per_cm2": {"Ce": 1.81, "Sn": 5.44}, "method": "Learned potentials made this structure. NEP89 quenched the two films, and PET-MAD relaxed them, and then, with every mass set to 25 u, melted the middle of the stack at 5000 K, held it at 3200 K for 4.5 ps, cooled it to 1400 K in 9 ps and then to 100 K, and relaxed it. r²SCAN at 500 eV (PAW, Γ point, dipole correction) then relaxed it for up to 12 steps, towards 0.12 eV/Å. Atoms tagged 0 stayed where the potentials put them, and those tagged 2 moved as one body. The undoped stacks' and crystalline oxides' values were calculated beforehand in the DFT code, with the same PAW files. A threshold shift is the vacuum step of a blank, which is the same stack with a layer of HfO₂, less this stack's.", "check_against_measurements": "This method missed its check: for six elements, differences between mean shifts were 0.32 V off, where 0.25 was allowed and predicting no change gives 0.44. That supports a large change's direction, and not its size. The other quantities are unchecked. No measured shift was compared for Ce. No measured shift was compared for Sn.", "limits": "There is no silicon channel, gate metal or fixed charge, and the layer was put at the interface by hand. The potentials have no explicit long-range electrostatics. PET-MAD's energies favour large dipoles more than r²SCAN's do, so it probably exaggerates differences between layers. The slab's free faces can set its gap. The melt's height is fixed by an assumed volume for each oxide, which the added thickness mostly repeats.", "note": "This is one small glass. Its step scatters from glass to glass by 0.6 to 1.2 V, depending on the layer, so only the mean of many is a prediction. A state's shares are as the DFT code divides it among the atoms, and another division would give other shares.", "zero_of_the_shifts": "The blank only adds HfO₂ to HfO₂, which should shift nothing, yet its vacuum step lies 0.26 ± 0.05 V from that of the stack with no layer, for an unknown cause. So the zero of these shifts is unsure by about that much, and those from the blank were mostly more negative than the measured ones. This layer's mean shift is negative from the blank and positive from the stack with no layer, so the calculation doesn't show which way it moves a threshold.", "threshold_shift_of_all_cells_V": {"mean": -0.17, "standard_error": 0.061, "cells": 120, "mean_from_the_stack_with_no_layer": 0.108}, "r2SCAN": {"vacuum_step_hafnia_less_silica_eV": -2.149, "slab_gap_eV": 1.651, "highest_filled_state_shares": {"O": 0.7, "Si": 0.0, "Hf": 0.0, "Sn": 0.01, "Ce": 0.29}, "lowest_empty_state_shares": {"O": 0.04, "Si": 0.0, "Hf": 0.0, "Sn": 0.0, "Ce": 0.95}, "threshold_shift_V": 0.883, "largest_force_left_eV_per_angstrom": 0.855, "dopants": {"Ce": {"effective_coordination_number": 3.1, "oxygen_bond_angstrom": 2.029, "share_of_its_oxygens_on_Si": 0.12, "share_of_its_oxygens_on_Hf": 0.5}, "Sn": {"effective_coordination_number": 5.45, "oxygen_bond_angstrom": 2.053, "share_of_its_oxygens_on_Si": 0.4, "share_of_its_oxygens_on_Hf": 0.57}}, "Si_O_Si_bridges": 41, "oxygens_on_one_Si": 15, "O_O_bonds": 0}, "structure_from_the_learned_potentials": {"cell_angstrom": [10.5, 10.5, 29.0], "elements": "O O Si O O O O O O Si Si O Si Si Si O O O Si O O O Si O O O Si Si O O Si O O O Si O Si O O Si O O O O O Si O Si O Si Si O O Si Si Si O O O O O Si O O O O Si Si O O O O Hf O O Hf Hf O O Hf O O O Hf O O O O O O O O O Hf O O O Hf Hf O O Hf O Hf O O Hf O Hf O Hf O O O Hf O Hf Hf O O O O O Hf Hf O Hf Hf Hf Hf O O O O O O Hf O O O O Hf O O Sn O Sn Sn O O O O O Sn O O O Sn Sn O O Ce O Ce O O O O", "tags": "011110111000001011111011111000010110111000100010011000110110111011010101211221211111222112112222112221111222212121111222221121121111112211222222111111111111111111111111", "positions_angstrom": [[4.499, 5.243, 7.931], [1.973, 2.686, 9.707], [7.094, 6.09, 14.012], [5.741, 8.393, 11.854], [4.489, 7.179, 17.969], [5.368, 9.921, 7.761], [6.424, 5.889, 12.533], [10.134, 3.088, 11.915], [0.964, 5.543, 11.849], [0.792, 3.009, 8.582], [7.914, 2.068, 6.307], [8.447, 5.785, 8.441], [2.76, 0.124, 5.567], [0.438, 2.083, 5.797], [8.807, 6.289, 9.938], [2.792, 8.955, 5.154], [0.878, 5.384, 18.065], [10.254, 7.007, 10.095], [9.612, 4.795, 15.088], [7.718, 7.279, 10.569], [10.464, 7.807, 12.697], [0.823, 3.657, 5.412], [2.542, 9.514, 10.996], [6.032, 1.125, 9.742], [2.026, 7.954, 11.083], [7.596, 2.643, 11.045], [3.034, 3.239, 10.858], [3.788, 9.513, 7.955], [1.086, 4.467, 7.863], [6.609, 2.054, 5.302], [2.963, 7.455, 5.984], [3.455, 4.691, 10.296], [4.731, 3.863, 5.677], [2.447, 8.308, 16.601], [4.809, 5.093, 9.505], [4.02, 1.155, 5.149], [3.843, 1.123, 20.054], [0.351, 4.272, 14.118], [2.206, 3.345, 12.31], [8.201, 5.135, 6.984], [9.337, 1.757, 5.554], [6.716, 5.608, 6.415], [8.782, 4.946, 10.832], [8.079, 3.522, 7.012], [2.84, 0.066, 7.186], [6.01, 0.874, 8.177], [5.34, 6.447, 10.157], [5.057, 2.26, 5.835], [9.622, 5.495, 6.214], [9.023, 3.366, 10.736], [6.014, 2.537, 10.545], [3.342, 8.028, 7.462], [1.396, 0.926, 5.107], [5.08, 5.308, 6.402], [0.746, 4.112, 12.538], [6.307, 7.014, 11.338], [7.493, 1.018, 7.498], [4.464, 2.476, 11.209], [3.471, 10.042, 12.213], [1.676, 6.366, 6.001], [5.906, 3.895, 9.649], [7.63, 0.295, 13.939], [9.84, 2.987, 9.365], [4.261, 6.503, 5.604], [3.291, 9.673, 9.54], [2.058, 1.205, 14.394], [0.707, 5.04, 6.351], [0.676, 7.116, 11.452], [0.707, 1.94, 7.379], [7.233, 7.834, 18.274], [5.08, 1.998, 7.448], [6.619, 0.675, 12.719], [9.062, 4.665, 22.354], [0.024, 0.012, 18.128], [9.146, 8.925, 16.247], [3.811, 2.078, 23.46], [7.311, 2.079, 23.462], [4.944, 3.803, 14.0], [5.56, 6.027, 23.835], [1.902, 9.402, 18.407], [3.779, 10.256, 19.147], [7.272, 4.974, 18.228], [8.95, 10.203, 20.104], [1.324, 6.632, 16.564], [0.307, 8.802, 22.078], [9.063, 3.223, 23.884], [3.81, 8.801, 22.075], [2.955, 5.883, 15.758], [8.945, 2.244, 20.153], [3.814, 6.079, 21.876], [7.075, 10.369, 18.01], [4.524, 0.682, 14.753], [7.305, 8.8, 22.077], [9.055, 9.914, 22.361], [7.308, 6.081, 21.876], [9.056, 0.779, 23.834], [2.05, 4.918, 20.237], [0.453, 6.517, 19.771], [5.558, 9.917, 22.364], [7.315, 3.551, 22.068], [2.06, 3.22, 23.877], [0.108, 1.099, 19.855], [7.397, 2.442, 18.251], [5.681, 3.584, 18.398], [9.135, 7.483, 19.824], [0.311, 6.082, 21.875], [5.563, 4.667, 22.353], [5.559, 0.782, 23.84], [0.307, 7.324, 23.464], [5.554, 7.418, 20.18], [3.809, 7.325, 23.464], [2.303, 7.497, 19.638], [9.055, 8.469, 23.889], [5.623, 4.84, 20.201], [7.333, 6.394, 19.746], [0.367, 7.908, 18.097], [8.979, 8.929, 18.195], [0.309, 2.078, 23.458], [2.058, 6.025, 23.831], [3.813, 3.549, 22.066], [2.059, 0.778, 23.831], [0.307, 0.83, 21.875], [9.571, 3.868, 16.445], [7.304, 1.015, 19.772], [7.305, 7.325, 23.465], [0.262, 2.72, 18.522], [2.876, 9.976, 15.279], [2.058, 9.912, 22.359], [4.446, 7.245, 15.913], [3.935, 6.208, 19.719], [7.691, 1.297, 15.251], [4.026, 8.496, 14.384], [4.882, 9.431, 16.763], [5.976, 6.266, 15.185], [3.816, 0.83, 21.877], [2.058, 8.468, 23.887], [5.532, 8.913, 18.682], [5.206, 2.02, 19.76], [7.306, 0.831, 21.878], [0.311, 3.55, 22.064], [5.556, 8.472, 23.893], [2.062, 4.664, 22.353], [9.059, 6.027, 23.833], [5.561, 3.225, 23.879], [6.054, 0.561, 16.214], [8.168, 4.884, 14.392], [5.208, 9.745, 13.137], [0.547, 0.373, 13.12], [10.193, 6.348, 15.423], [7.964, 7.414, 13.873], [10.122, 1.684, 14.318], [9.036, 10.092, 13.401], [1.554, 10.1, 20.26], [8.942, 3.723, 18.507], [2.061, 3.098, 16.592], [2.506, 2.035, 19.736], [9.232, 5.0, 20.061], [9.585, 8.316, 14.402], [2.069, 3.697, 18.529], [2.221, 0.339, 16.966], [5.9, 10.08, 20.33], [0.39, 1.612, 16.17], [0.916, 9.456, 14.572], [3.646, 2.969, 14.906], [5.137, 2.348, 16.842], [3.869, 4.569, 18.327], [6.68, 9.615, 14.667], [1.162, 10.456, 11.295]]}, "structure_after_r2SCAN": {"cell_angstrom": [10.5, 10.5, 29.0], "elements": "O O Si O O O O O O Si Si O Si Si Si O O O Si O O O Si O O O Si Si O O Si O O O Si O Si O O Si O O O O O Si O Si O Si Si O O Si Si Si O O O O O Si O O O O Si Si O O O O Hf O O Hf Hf O O Hf O O O Hf O O O O O O O O O Hf O O O Hf Hf O O Hf O Hf O O Hf O Hf O Hf O O O Hf O Hf Hf O O O O O Hf Hf O Hf Hf Hf Hf O O O O O O Hf O O O O Hf O O Sn O Sn Sn O O O O O Sn O O O Sn Sn O O Ce O Ce O O O O", "tags": "011110111000001011111011111000010110111000100010011000110110111011010101211221211111222112112222112221111222212121111222221121121111112211222222111111111111111111111111", "positions_angstrom": [[4.499, 5.243, 7.931], [1.973, 2.741, 9.701], [7.046, 6.336, 13.801], [5.708, 8.761, 11.232], [4.426, 7.519, 17.541], [5.368, 9.921, 7.761], [6.27, 6.269, 12.372], [10.311, 3.125, 11.78], [1.067, 5.671, 11.639], [0.792, 3.009, 8.582], [7.914, 2.068, 6.307], [8.447, 5.785, 8.441], [2.76, 0.124, 5.567], [0.438, 2.083, 5.797], [8.856, 6.344, 9.877], [2.792, 8.955, 5.154], [1.012, 5.613, 17.598], [10.316, 7.039, 9.868], [9.572, 5.047, 14.789], [7.824, 7.397, 10.493], [10.198, 7.705, 12.438], [0.823, 3.657, 5.412], [2.362, 9.718, 10.837], [6.067, 1.106, 9.733], [1.925, 8.159, 11.048], [7.753, 2.646, 11.067], [3.084, 3.303, 10.777], [3.788, 9.513, 7.955], [1.086, 4.467, 7.863], [6.609, 2.054, 5.302], [2.963, 7.455, 5.984], [3.544, 4.753, 10.274], [4.731, 3.863, 5.677], [2.439, 8.552, 15.97], [4.931, 5.037, 9.482], [4.02, 1.155, 5.149], [3.99, 1.324, 19.546], [0.357, 4.473, 13.908], [2.301, 3.545, 12.24], [8.201, 5.135, 6.984], [9.337, 1.757, 5.554], [6.716, 5.608, 6.415], [8.882, 5.026, 10.842], [8.079, 3.522, 7.012], [2.84, 0.066, 7.186], [6.01, 0.874, 8.177], [5.479, 6.488, 9.907], [5.057, 2.26, 5.835], [9.622, 5.495, 6.214], [9.078, 3.44, 10.672], [6.07, 2.37, 10.768], [3.342, 8.028, 7.462], [1.396, 0.926, 5.107], [5.08, 5.308, 6.402], [0.85, 4.287, 12.383], [6.302, 7.258, 11.069], [7.493, 1.018, 7.498], [4.372, 2.399, 11.179], [3.23, 10.269, 12.118], [1.676, 6.366, 6.001], [5.949, 3.808, 9.846], [7.49, 0.8, 13.342], [9.83, 3.027, 9.304], [4.261, 6.503, 5.604], [3.291, 9.753, 9.512], [1.914, 1.504, 13.904], [0.707, 5.04, 6.351], [0.641, 7.21, 11.262], [0.707, 1.94, 7.379], [7.392, 8.044, 17.784], [5.08, 1.998, 7.448], [6.318, 1.171, 12.192], [9.213, 4.848, 21.849], [0.217, 0.268, 17.643], [9.226, 9.318, 15.782], [3.962, 2.261, 22.954], [7.462, 2.262, 22.956], [5.211, 3.899, 13.58], [5.71, 6.21, 23.329], [2.065, 9.647, 17.839], [3.939, 10.504, 18.563], [7.399, 5.185, 17.767], [9.1, 10.404, 19.586], [1.329, 6.855, 16.064], [0.458, 8.984, 21.573], [9.214, 3.406, 23.378], [3.961, 8.983, 21.57], [2.954, 6.098, 15.283], [9.084, 2.433, 19.662], [3.965, 6.262, 21.37], [7.186, 10.606, 17.513], [4.439, 0.824, 14.288], [7.456, 8.982, 21.571], [9.206, 10.096, 21.856], [7.459, 6.264, 21.37], [9.207, 0.962, 23.328], [2.206, 5.11, 19.747], [0.6, 6.746, 19.296], [5.709, 10.1, 21.859], [7.466, 3.733, 21.562], [2.21, 3.403, 23.372], [0.294, 1.321, 19.372], [7.508, 2.659, 17.788], [5.797, 3.792, 17.915], [9.276, 7.691, 19.339], [0.462, 6.264, 21.369], [5.714, 4.85, 21.847], [5.71, 0.965, 23.335], [0.458, 7.507, 22.959], [5.704, 7.594, 19.662], [3.96, 7.508, 22.959], [2.4, 7.704, 19.23], [9.205, 8.652, 23.383], [5.743, 5.022, 19.712], [7.483, 6.592, 19.252], [0.501, 8.158, 17.618], [9.116, 9.161, 17.74], [0.46, 2.26, 22.953], [2.209, 6.208, 23.325], [3.964, 3.732, 21.56], [2.21, 0.961, 23.326], [0.457, 1.013, 21.369], [9.585, 4.086, 16.108], [7.428, 1.216, 19.271], [7.456, 7.507, 22.96], [0.421, 2.982, 18.108], [2.716, 10.13, 14.526], [2.209, 10.095, 21.854], [4.427, 7.47, 15.49], [4.048, 6.426, 19.238], [7.415, 1.748, 14.657], [4.08, 8.651, 13.9], [5.137, 9.533, 16.249], [5.967, 6.363, 15.019], [3.967, 1.013, 21.372], [2.209, 8.651, 23.382], [5.684, 9.107, 18.191], [5.352, 2.224, 19.29], [7.457, 1.013, 21.372], [0.462, 3.733, 21.558], [5.707, 8.654, 23.388], [2.213, 4.847, 21.847], [9.21, 6.21, 23.327], [5.712, 3.408, 23.374], [6.016, 0.776, 15.726], [8.166, 5.141, 14.027], [5.126, 9.935, 12.671], [0.34, 0.919, 12.663], [10.107, 6.576, 15.129], [7.786, 7.746, 13.756], [9.924, 1.89, 14.159], [8.875, 10.569, 12.774], [1.746, 10.315, 19.736], [9.056, 3.92, 18.095], [2.211, 3.327, 16.135], [2.655, 2.244, 19.234], [9.348, 5.206, 19.616], [9.434, 8.71, 13.92], [2.227, 3.941, 18.042], [2.323, 0.503, 16.315], [6.018, 10.278, 19.835], [0.549, 1.915, 15.812], [0.753, 9.745, 13.872], [3.768, 3.149, 14.351], [5.164, 2.517, 16.421], [4.015, 4.829, 17.816], [6.683, 10.0, 13.977], [1.027, 10.698, 10.953]]}, "run_times": ["melt and quench of 2 cells with the learned potential PET-MAD, 64 runs (168 atoms): 2,030 to 7,468 s each on 4 vCPUs (AMD EPYC, Intel Xeon).", "r²SCAN relaxation, 128 runs (168 atoms): 374 to 7,427 s each on 16 vCPUs (AMD EPYC, Intel Xeon).", "HSE06 single point, 3 runs (168 atoms): 549 to 1,929 s each on 16 vCPUs (AMD EPYC, Intel Xeon)."]}